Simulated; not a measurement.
{"formula": "Be2TeS", "space_group": "I-42d", "property": "second-order optical susceptibility", "method": {"name": "r²SCAN perturbation theory to third order, for the electrons at low frequency with the ions held", "program": "The DFT code, with our own scripts for the figures over directions", "known_error": "In our tests on 17 crystals with gaps over 1.5 eV in r²SCAN, a main entry was typically 15% from the one measured with infrared light and at worst 3 times it, in NaNO₂, and small entries were far rougher."}, "notes": ["The response has local fields but no excitons, and keeps r²SCAN's own gap, which is about 2.6 eV on its k-mesh, though a mesh can miss the band edges.", "d is half of χ⁽²⁾, in Voigt's notation with x, y and z along a, b and c. Symmetry, and Kleinman's at low frequency, gives the entries that aren't listed, and all change sign in the inverted crystal.", "A powder's d is Kurtz and Perry's root mean square over orientations, which ignores phase matching. The largest d is a size, without its sign.", "A direction in square brackets is a lattice vector's.", "The values leave out spin–orbit coupling.", "The remaining notes are on the crystal's structure and ground state.", "The gap in r²SCAN is typically 20 to 30% too narrow, by our tests.", "With spin–orbit coupling a gap in r²SCAN is usually too narrow, so it needn't be nearer the real one than the gap without."], "structure": {"cell": {"a": 5.266, "c": 10.492}, "sites": [["Be", "8d", 0.2965, 0.25, 0.125], ["Te", "4a", 0, 0, 0], ["S", "4b", 0, 0, 0.5]], "relaxed_in": "r²SCAN", "starting_structure": "a calculated one from the Alexandria database"}, "values": {"powder_d_pm_per_V": 2.9, "largest_d_with_pump_and_harmonic_polarised_alike_pm_per_V": 3.97, "light_polarised_for_that_d": "along [221]", "d_pm_per_V": {"d14": -3.44}, "refractive_indices_for_light_polarised": {"across c": 2.482, "along c": 2.489}, "miller_ratio_pm_per_V": 0.021}, "ground_state": {"method": "r²SCAN", "program": "dft", "energy_above_hull_meV_per_atom": 72, "magnetic_order": "none"}, "notes_on_the_results": {"notes": ["Miller's ratio is the powder's d over the cube of the mean linear susceptibility. The run bounds its own numerical error at 0.01 pm/V in an entry of d."]}, "run_times": {"this_property": ["r²SCAN DFPT Raman tensors and χ⁽²⁾ with their ground state (8 atoms, 5×5×5 k-mesh, 7×7×7 k-mesh for the density and further k-points of its own for the field's response): 43 s on 16 vCPUs (AMD EPYC)."]}}